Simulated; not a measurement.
{"fragment": "AlH(CH3)", "formula": "AlCH4", "covered_by": "N(CH3)2*, 5 in the cell, or 3.6 a nm²", "face": "Al₃Ta(110)", "about": "Part of a network of reactions for the thermal atomic layer deposition of Al3Ta on itself. The slab was cut from the crystal at rev-vdW-DF2's lattice (a = 3.846, c = 8.550 Å), and is 8.1 Å thick, with its lowest 57% of atoms held and Al outermost. In rev-vdW-DF2 it had the lowest surface energy of 23 endings of 9 low-index faces that aren't polar, each in its smallest cell, at chemical potentials midway between those of the film's equilibria with its two neighbouring solids. In rev-vdW-DF2's tests of this slab with Cl, CO and an adatom, a finer k-mesh than the energies' moved an energy of adsorption by up to 0.01 eV (0.7%), a wider cell (where the site was the same) by 0.01 eV (0.6%), and more held layers by 0.04 eV (2.3%), where the percentages are of those energies' mean size.", "method": "Plane-wave PAW DFT in our DFT code. rev-vdW-DF2 made the structures and vibrations, from starts that learned potentials proposed, and r²SCAN+rVV10, optB88-vdW and RPBE are single points on those structures. optB88-vdW is close kin to rev-vdW-DF2, so their agreement shows little. RPBE has no dispersion, so it binds large fragments too weakly, to the slab and to each other. A star marks what is adsorbed. Energies are electronic, with no zero-point energy unless they say so. PET-MAD ran with D3 dispersion. The slab is Al66Ta18, with its lowest 48 atoms held, in a cell of 1.40 nm² by 25 Å, with a dipole correction. Its k-mesh is 2×2 shifted for structures and 3×3 for energies, which are extrapolated from a Gaussian smearing of 0.2 eV. Each energy had a search for lower electronic states. rev-vdW-DF2's also tested for a magnet, and the other methods have spin only where it found one. In a bond or a structure the slab's atoms are marked (s) and the layer's (l), and z is from the slab's highest atom under the layer alone. Atoms count as bonded within 1.22 times the sum of their covalent radii plus 0.1 Å, and hollows of different stacking aren't told apart. Wavenumbers are with the slab held still, so by the reduced mass the stretch of a bond to one of its atoms is too low, by up to about half where that atom is much the lighter. The layer is held still too, so the stretch of a heavy atom's bond to one of its light atoms can be several times too low. The layer's copies are spectators, and whatever the equation names is added to them. Every structure has that same count, which stay whole on the slab but are arranged anew, and its energy is taken against the layer alone, as its own search arranged it, which needn't be the lowest way. What is added can squeeze the spectators into the rest of a small cell, which can cost more than on a wide face at this coverage. Only a metal atom that is added, bare or in a complex, may bond to spectators, and not if one of its ligands is their like. Any other bond to one counts as another species, and so as another step. Whether such a layer would form, or last at a process's temperature, isn't tested here.", "the_layer_alone_in_rev-vdW-DF2": {"copies_by_their_bonds": {"N to 2 Al": 5}}, "known_errors": ["Against 9 binding energies of H, O and small molecules on Ru, Rh and Ir, derived from measurements, the mean absolute error was 0.33 eV (29% of the mean size) in rev-vdW-DF2, 0.49 (43%) in r²SCAN+rVV10, 0.33 (29%) in optB88-vdW and 0.29 (25%) in RPBE. In rev-vdW-DF2, all of them were too strong. RPBE's error is mostly that of NH₃ and two alkanes, which it binds too weakly or not at all. In rev-vdW-DF2, 7 differences between them of over 0.2 eV (0.61 on average) were 25% off, and 100% had the right sign. So rev-vdW-DF2 missed our pass mark (0.2 eV and 25%, with differences under 50% off and 85% right in sign). Trends between faces are barely tested. No measured case had a halogen, a precursor or a large ligand, or was on Mo or a compound.", "In all 26 whole reactions that were checked against tabulated enthalpies (of metal halides, carbonyls and RuO₄), all four methods put the way from the gaseous precursor to the film too far uphill, by a mean 1.6 to 1.9 eV a molecule (47% to 57% of the mean size). Their spread doesn't show this error, and how it's shared among the steps is unknown.", "That check is of clean faces. Among spectators only two values were checked, water's binding among O on Ru and CO's barrier to burning among O on Rh (with 0.44 of a layer, against the measured 0.5), and the mean absolute error was 0.18 eV (20% of the mean size) in rev-vdW-DF2, 0.33 (37%) in r²SCAN+rVV10, 0.18 (21%) in optB88-vdW and 0.27 (30%) in RPBE. These are too few for a pass.", "A lower arrangement may exist. A fragment that is no step's reactant has seldom had such a start.", "Of 161 random states and tops on covered faces, a search twice as long from another seed found one lower by over 0.1 eV for 29 (18%), by 1.12 eV at most, and only a higher one for 25. It found one for 1 of the 2 that had none.", "In 14 random cases with no spin in the narrower cells, VASP's r²SCAN+rVV10 gave the saddles' heights over their two ends within 0.008 eV of this program's on average (1.0% of their mean size), and 0.04 eV at worst."], "search": "The learned potential PET-MAD relaxed 68 starts, and then 32 changes to the lowest. Some were set aside, as it broke up (6 starts); a spectator broke up (1 start). Another learned potential relaxed the lowest again. DFT relaxed 5 of the proposed structures.", "reaction": "Al(solid) + CH4(g) → AlH(CH3)*", "its_energy_eV": {"covered": {"rev-vdW-DF2": -0.27, "r²SCAN+rVV10": -0.38, "optB88-vdW": -0.41, "RPBE": 0.39, "range": "0.80 eV, 221% of their mean size (0.14 eV without RPBE)", "signs": "differ, but only by RPBE's"}, "clean": {"rev-vdW-DF2": 0.04, "r²SCAN+rVV10": 0.01, "optB88-vdW": -0.05, "RPBE": 0.38}}, "rise_from_the_clean_face_eV": {"rev-vdW-DF2": -0.31, "r²SCAN+rVV10": -0.39, "optB88-vdW": -0.36, "RPBE": 0.01, "range": "0.40 eV, 150% of their mean size (0.08 eV without RPBE)", "signs": "too near zero to tell"}, "in_rev-vdW-DF2": {"bonded": "Al to 3 Al and 1 Ta; H to 1 Al; Al to a spectator's N", "bonded_on_the_clean_face": "Al to 3 Al and 1 Ta; H to 1 Al", "bonds_to_the_slab_Å": {"Al1–Al(s)": [2.66, 2.95, 2.98], "Al1–Ta(s)": [2.84], "H6–Al(s)": [1.73]}, "own_bonds_Å": {"Al1–C2": 2.02, "C2–H3": 1.1, "C2–H4": 1.1, "C2–H5": 1.1, "Al1–H6": 1.81}, "bader_charge_e": 0.02, "bader_charges_e": {"Al1": 1.62, "C2": -0.66, "H3": -0.02, "H4": -0.03, "H5": -0.03, "H6": -0.85}, "work_function_eV": {"the_layer_alone": 3.1, "with_it": 3.19}, "wavenumbers_cm-1": "109 163 184 201 242 331 558 597 639 669 1082 1172 1366 1406 1410 2918 2984 2987", "to_the_nearest_spectators_Å": ["Al1–N(l) 2.00", "H6–H(l) 2.95", "H4–H(l) 3.02"], "structure_Å": "Al1 0.00 0.00 1.44; C2 -0.90 0.81 3.06; H3 -0.28 1.66 3.38; H4 -1.91 1.20 2.87; H5 -0.98 0.13 3.93; H6 1.26 1.30 1.54; Ta(s) -0.36 -0.35 -1.35; Al(s) -1.71 1.82 -0.19; Al(s) 1.08 -2.39 0.10; Al(s) 1.11 1.87 -0.09; N(l) 1.07 -1.59 2.01; H(l) 2.22 4.08 1.79; H(l) -4.91 0.89 3.07"}, "doubts": ["Some of these results are doubtful; see the notes after them."], "notes_on_the_results": {"doubts": ["In rev-vdW-DF2 1 of 5 starts of AlH(CH3)* didn't stay as they were. The lowest of those became Al(CH3)* + H*, 0.36 eV above the given state, which may be short-lived."]}, "run_times": ["a search for a fragment's layers with the learned potential PET-MAD (174 atoms): 5,022 s on 16 vCPUs (AMD EPYC).", "anneals by molecular dynamics, and relaxations with a learned potential, and not DFT (129 atoms): 74 s on one shared H100.", "relaxations with a learned potential, and not DFT, 2 runs (129 to 135 atoms): 1 to 2 s each on one shared H100.", "rev-vdW-DF2 relaxation of a slab in our DFT code, 9 runs (129 to 135 atoms): 89 to 200 s each on 16 vCPUs (AMD EPYC, Intel Xeon).", "rev-vdW-DF2 single point on a slab in our DFT code, with a search for lower electronic states, 3 runs (129 to 135 atoms): 54 to 396 s each on 16 vCPUs (AMD EPYC, Intel Xeon).", "a search for a fragment's poses with the learned potential PET-MAD (90 atoms): 188 s on 16 vCPUs (AMD EPYC).", "a search for a fragment's poses among spectators with the learned potential PET-MAD (135 atoms): 568 s on 16 vCPUs (AMD EPYC).", "r²SCAN+rVV10 single point on a slab in our DFT code, with a search for lower electronic states, 2 runs (129 to 135 atoms): 159 to 218 s each on 16 vCPUs (AMD EPYC).", "optB88-vdW single point on a slab in our DFT code, with a search for lower electronic states, 2 runs (129 to 135 atoms): 53 to 62 s each on 16 vCPUs (AMD EPYC).", "RPBE single point on a slab in our DFT code, with a search for lower electronic states, 2 runs (129 to 135 atoms): 56 to 78 s each on 16 vCPUs (AMD EPYC, Intel Xeon).", "rev-vdW-DF2 force constants of an adsorbate by finite differences in our DFT code (135 atoms): 1,597 s on 16 vCPUs (Intel Xeon)."]}